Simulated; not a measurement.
{"formula": "C5H5N2NaO4", "space_group": "P-1", "property": "effective masses", "method": {"name": "r²SCAN+rVV10 without spin–orbit coupling or phonons, as the bare bands' conductivity masses, averaged over each edge's carriers at 300 K", "program": "The DFT code and BoltzTraP2 26.3.1"}, "notes": ["A carrier's mass is the harmonic mean over directions.", "The distance to the next band is the least at one k-point, among the states within 0.1 eV of the edge.", "Values are capped at 50 mₑ. A heavier mass is only rough, and the interpolation's noise can make it far too light.", "Coordinates of k are in the reciprocal axes of the conventional cell.", "The remaining notes are on the crystal's structure and ground state.", "The gap in r²SCAN+rVV10 is typically 20 to 30% too narrow, by our tests."], "caution": "Some of these results are doubtful; see the notes after them.", "structure": {"cell": {"a": 3.508, "b": 10.077, "c": 10.629, "alpha": 108.53, "beta": 99.58, "gamma": 94.17}, "sites": [["Na", "2i", 0.2467, 0.1107, 0.4249], ["C", "2i", 0.3902, 0.2204, 0.163], ["C", "2i", 0.4081, 0.1719, 0.8702], ["C", "2i", 0.4338, 0.7071, 0.0247], ["C", "2i", 0.4417, 0.6819, 0.8878], ["C", "2i", 0.4395, 0.1669, 0.7379], ["O", "2i", 0.0896, 0.4627, 0.8227], ["O", "2i", 0.1829, 0.719, 0.513], ["O", "2i", 0.2752, 0.5356, 0.6678], ["O", "2i", 0.306, 0.0643, 0.6321], ["N", "2i", 0.2532, 0.1399, 0.2055], ["N", "2i", 0.2606, 0.5548, 0.7899], ["H", "2i", 0.0461, 0.6417, 0.4327], ["H", "2i", 0.2403, 0.6709, 0.5789], ["H", "2i", 0.2589, 0.0812, 0.8843], ["H", "2i", 0.2863, 0.6208, 0.0464], ["H", "2i", 0.4054, 0.738, 0.2703]], "relaxed_in": "r²SCAN+rVV10", "starting_structure": "a measured one from the Crystallography Open Database"}, "values": {"electron_mass_mₑ": 8.2, "electron_masses_by_direction_mₑ": {"along a": 2.9, "at 8° from the normal to the ac plane": "over 50", "at 12° from the normal to the ab plane": "over 50"}, "electron_mass_within_layers_mₑ": 5.6, "electron_density_of_states_mass_mₑ": 8.8, "effective_density_of_conduction_states_at_300_K_per_cm3": 6.6e+20, "conduction_bottom_at": "zone-boundary point k = (0.5, −0.5, 0)", "distance_to_the_next_conduction_band_eV": 0.02, "hole_mass_mₑ": 4.7, "hole_masses_by_direction_mₑ": {"at 6° from a": 2.6, "at 6° from b": 4.6, "at 6° from the normal to the ab plane": 28}, "hole_mass_within_layers_mₑ": 4.7, "hole_density_of_states_mass_mₑ": 4.3, "effective_density_of_valence_states_at_300_K_per_cm3": 2.2e+20, "valence_top_at": "Γ", "distance_to_the_next_valence_band_eV": 0.06}, "ground_state": {"method": "r²SCAN+rVV10", "program": "dft", "energy_above_hull_meV_per_atom": 417, "magnetic_order": "none"}, "notes_on_the_results": {"notes": ["Electrons, whose edge lies at the zone-boundary point k = (0.5, −0.5, 0): 2.86 mₑ along a, 79 at 8° from the normal to the ac plane and 210 at 12° from the normal to the ab plane, with a harmonic mean of 8.16. Within the layers the mass runs from 2.86 mₑ along a to 200 at 9° from c, with a harmonic mean of 5.63, or 5.40 with the heavier counted as 50. Their density-of-states mass, with all bands and valleys, is 8.85 mₑ. At the edge's own wavevector, the next band lies 0.04 eV higher. Among the states within 0.1 eV of the edge, that vertical distance falls to about 0.02 eV."], "on_the_method": {"known_error": "We have no test on bands as narrow as its electrons' and holes', whose masses depend strongly on the functional, and whose real carriers often hop as small polarons."}}, "run_times": {"this_property": ["r²SCAN+rVV10 single point with band energies, 4 runs (34 atoms, 36 k-points): from 12 s (bands at 84 k-points) to 36 s (bands at 295 k-points) on 16 vCPUs (AMD EPYC), summing to 1.7 min.", "BoltzTraP2, band interpolation and Boltzmann transport (34 atoms, 4 bands, 339 irreducible k-points): 3 s on 4 vCPUs (Intel Xeon).", "Together these used 27 vCPU-minutes."]}}